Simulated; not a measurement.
{"formula": "Mg(NO3)3", "space_group": "Cc", "property": "surface energy and work function", "of": {"face": "(2 0 -1)", "terminations": ["Mg, with O at 0.33 Å beneath it as cut", "O, with O at 0.28 Å and N at 0.70 Å beneath it as cut"]}, "method": {"name": "r²SCAN on a slab", "program": "dft", "known_error": "In our r²SCAN tests on four faces of Fe and Ni, work functions were 0.25 to 1.0 eV too low, and Fe's mean surface energy matched measurement; other magnets' are untested."}, "notes": ["The slab was started in the crystal's magnetic order, and no other was tried at the face.", "The surface stress is rough: in our test on one face of a metal, it went from 0.8 to 1.9 N/m with the mesh and the thickness.", "The cut isn't flat, but goes round some atoms.", "The cut breaks 5.7 Mg–O (2.06 to 2.11 Å) bonds per nm², for the two new faces together.", "The slab's two sides differ, so its energy and stress are their means, and any pair of numbers is in the order of the terminations.", "The slab is bare and stoichiometric. A learned potential (PET-OMat) chose its cut and starting positions, from which r²SCAN relaxed it, with its middle held. A reconstruction may have been missed, and no other thickness was tried.", "The remaining notes are on the crystal's structure and ground state.", "r²SCAN can give a metal moments that are too large, or that the real one lacks, and can choose the wrong order."], "caution": "Some of these results are doubtful; see the notes after them.", "structure": {"cell": {"a": 13.819, "b": 6.774, "c": 8.842, "beta": 122.26}, "sites": [["Mg", "4a", 0, 0.2199, 0], ["N", "4a", 0.0671, 0.1684, 0.7185], ["N", "4a", 0.2491, 0.3878, 0.2039], ["N", "4a", 0.432, 0.0399, 0.7252], ["O", "4a", 0.0256, 0.1051, 0.8052], ["O", "4a", 0.0565, 0.0692, 0.5924], ["O", "4a", 0.1179, 0.3276, 0.7572], ["O", "4a", 0.1736, 0.2707, 0.1828], ["O", "4a", 0.2382, 0.5094, 0.582], ["O", "4a", 0.3382, 0.4017, 0.3563], ["O", "4a", 0.3603, 0.0629, 0.1023], ["O", "4a", 0.4681, 0.0029, 0.3857], ["O", "4a", 0.4718, 0.1928, 0.6979]], "relaxed_in": "r²SCAN", "starting_structure": "a calculated one from the Alexandria database", "slab": {"atoms": 52, "thickness_A": 13.3, "surface_cell": {"a": 6.77, "b": 8.5, "gamma": 66.5}}}, "values": {"mean_surface_energy_J_per_m2": 0.065, "work_function_eV": [7.91, 7.88], "mean_tensile_surface_stress_averaged_over_directions_N_per_m": 0.1, "outer_atoms_move_out_from_slab_middle_A": [{"Mg": -1.58}, {"O": 0.13}]}, "ground_state": {"method": "r²SCAN", "program": "dft", "energy_above_hull_meV_per_atom": 94, "magnetic_order": "ferromagnetic", "kind_of_order_is_decided_in_this_method": false}, "notes_on_the_results": {"notes": ["Relaxing moves O atoms by up to 2.8 Å, so the values are of a face that has rearranged, and may no longer end as it was cut.", "The surface energy is so low that long-range dispersion forces, which r²SCAN lacks, may add much to it.", "The atoms of so soft a crystal can stay where the learned potential left them, with forces under the limit, so the outer atoms' moves are unsure.", "Another cut of this face gives 0.079 J/m², as the mean of its two sides.", "The remaining notes are on the crystal's structure and ground state.", "The magnetic order is undecided, since a rougher run with opposed spins, which are slight within the atomic spheres, ended near or below parallel spins and wasn't followed up.", "The ground state's Fermi level lies about 0.1 eV below a gap of about 3.6 eV, with 2 holes between them for every 26 atoms. The crystal's carriers and moments are those of holes in its anions' p bands. A functional without exact exchange spreads such holes too far, and so can a hybrid on the same symmetric structure. A real crystal would probably trap them, on single anions or in bonds between two, and not be a magnetic metal."]}, "run_times": {"this_property": ["The learned potential PET-OMat, first guess at the structure, which DFT may not use (26 atoms): 14 s on 4 vCPUs (Intel Xeon).", "The learned potential PET-OMat, screening and relaxations of candidate slabs, 4 runs: from 1.9 min (at most 96 atoms, 1 face) to 7.1 min (at most 96 atoms, 10 faces) on 16 vCPUs (AMD EPYC), summing to 18 min.", "r²SCAN relaxation in a fixed cell, 6 runs (52 atoms, 30 k-points, spin-polarised, cell with vacuum): from 4.0 min (13 steps) to 21 min (12 steps) on 16 vCPUs, summing to 53 min.", "r²SCAN single point, 9 runs (spin-polarised): from 1.7 min to 6.1 min (both of those: 52 atoms, 56 k-points, cell with vacuum) on 16 vCPUs, summing to 37 min.", "Together these used 29 vCPU-hours.", "These runs were for 6 cuts of its faces together."]}}